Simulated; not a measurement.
{"material": "amorphous SiO₂/largely crystalline HfO₂ with an oxide layer of 75% Li and 25% Eu", "family": "dipole layers between amorphous silica and largely crystalline hafnia", "design": {"dopant": "Li", "codopant": "Eu", "share": 25}, "added_cations_1e14_per_cm2": {"Eu": 1.81, "Li": 5.44}, "method": "Learned potentials made this structure. NEP89 quenched the two films, and PET-MAD relaxed them, and then, with every mass set to 25 u, melted the middle of the stack at 5000 K, held it at 3200 K for 4.5 ps, cooled it to 1400 K in 9 ps and then to 100 K, and relaxed it. r²SCAN in VASP at 420 eV (PAW, Γ point, dipole correction) then relaxed it for up to 12 steps, towards 0.12 eV/Å. Atoms tagged 0 stayed where the potentials put them, and those tagged 2 moved as one body. A threshold shift is the vacuum step of a blank, which is the same stack with a layer of HfO₂, less this stack's. The learned potential is poor for open 4f shells, so it melted Y in place of Eu, and only the DFT relaxation tells the two apart. There Eu is trivalent, with its 4f electrons held in the core, so their levels are left out of the gap. Our DFT code has no PAW file of Eu, Gd or Yb with 4f in the core, so VASP calculated these cells. The undoped ones are our DFT code's.", "check_against_measurements": "This method missed its check: for six elements, differences between mean shifts were 0.32 V off, where 0.25 was allowed and predicting no change gives 0.44. That supports a large change's direction, and not its size. The other quantities are unchecked. No measured shift was compared for Eu. No measured shift was compared for Li.", "limits": "There is no silicon channel, gate metal or fixed charge, and the layer was put at the interface by hand. The potentials have no explicit long-range electrostatics. PET-MAD's energies favour large dipoles more than r²SCAN's do, so it probably exaggerates differences between layers. The slab's free faces can set its gap. The melt's height is fixed by an assumed volume for each oxide, which the added thickness mostly repeats.", "note": "This is one small glass. Its step scatters from glass to glass by 0.6 to 1.2 V, depending on the layer, so only the mean of many is a prediction. A state's shares are of its weight inside VASP's PAW spheres, and another division would give other shares.", "zero_of_the_shifts": "The blank only adds HfO₂ to HfO₂, which should shift nothing, yet its vacuum step lies 0.26 ± 0.05 V from that of the stack with no layer, for an unknown cause. So the zero of these shifts is unsure by about that much, and those from the blank were mostly more negative than the measured ones.", "threshold_shift_of_all_cells_V": {"mean": -0.708, "standard_error": 0.075, "cells": 128, "mean_from_the_stack_with_no_layer": -0.443}, "r2SCAN": {"vacuum_step_hafnia_less_silica_eV": -1.292, "slab_gap_eV": 3.829, "highest_filled_state_shares": {"Si": 0.0, "O": 0.93, "Hf": 0.02, "Li": 0.0, "Eu": 0.04}, "lowest_empty_state_shares": {"Si": 0.0, "O": 0.15, "Hf": 0.85, "Li": 0.0, "Eu": 0.0}, "threshold_shift_V": -0.85, "largest_force_left_eV_per_angstrom": 0.3, "dopants": {"Eu": {"effective_coordination_number": 5.24, "oxygen_bond_angstrom": 2.329, "share_of_its_oxygens_on_Si": 0.82, "share_of_its_oxygens_on_Hf": 0.18}, "Li": {"effective_coordination_number": 2.89, "oxygen_bond_angstrom": 1.966, "share_of_its_oxygens_on_Si": 0.73, "share_of_its_oxygens_on_Hf": 0.36}}, "Si_O_Si_bridges": 41, "oxygens_on_one_Si": 14, "O_O_bonds": 0}, "structure_from_the_learned_potentials": {"cell_angstrom": [10.5, 10.5, 28.0], "elements": "Si Si O O O Si O Si Si O O Si O O Si O O O O O O Si O O Si Si Si Si O O O Si O O O O Si O Si O O O O O Si O O O Si O O Si O Si O O Si O O O Si O Si O O O O O Si O Si O Hf O Hf O O O O O O O O O Hf Hf Hf Hf O O O O O O O Hf Hf Hf O O O O O Hf Hf O O O O Hf O Hf O O O Hf O Hf Hf O Hf O O Hf O O O O Hf Hf Hf O Hf O O O O O Hf O Hf O O O O Li Eu O O O Li Eu Li Li O O Li Li", "tags": "11010011101110000100101101000010011000100000001101111100010111110011101111111111112121212122211211222122222122221212212212121221212111212111122211111111111111", "positions_angstrom": [[0.806, 8.69, 14.171], [5.665, 7.502, 9.56], [6.332, 1.3, 5.234], [2.838, 4.381, 15.303], [5.314, 8.679, 8.441], [4.929, 1.329, 6.088], [4.758, 1.404, 12.077], [7.133, 3.458, 10.312], [0.666, 2.262, 12.574], [9.841, 3.925, 6.961], [5.754, 2.64, 9.92], [7.537, 10.325, 14.699], [1.035, 3.541, 11.606], [1.359, 10.039, 5.481], [8.41, 9.022, 7.428], [3.289, 8.158, 5.661], [5.456, 6.79, 6.457], [6.7, 4.741, 11.254], [3.045, 9.826, 7.674], [9.927, 9.384, 6.999], [4.39, 6.558, 10.038], [8.284, 3.799, 7.423], [3.05, 2.55, 10.162], [9.746, 2.594, 13.354], [10.483, 0.13, 6.126], [10.239, 10.207, 11.723], [7.74, 1.018, 6.008], [6.879, 6.454, 7.152], [4.402, 2.863, 6.168], [0.426, 1.409, 6.996], [0.231, 1.178, 11.403], [3.821, 6.833, 6.44], [3.861, 0.31, 5.397], [7.35, 3.721, 13.593], [0.828, 7.816, 17.148], [8.003, 7.577, 6.823], [0.567, 2.962, 7.387], [3.082, 6.84, 7.918], [1.678, 3.479, 10.127], [7.867, 2.301, 6.995], [8.279, 9.181, 9.02], [9.19, 0.723, 5.255], [6.716, 6.516, 8.771], [3.444, 5.372, 5.814], [4.472, 10.071, 8.447], [1.948, 3.514, 6.813], [7.525, 1.077, 13.573], [4.437, 0.226, 9.938], [2.856, 9.693, 6.043], [10.049, 8.09, 15.062], [7.952, 2.474, 11.347], [3.357, 5.747, 9.086], [6.287, 8.152, 10.864], [8.171, 2.472, 12.987], [8.104, 3.951, 9.014], [0.556, 2.949, 9.005], [3.469, 4.04, 6.763], [2.093, 5.077, 9.853], [7.447, 10.14, 6.79], [0.169, 9.122, 10.556], [6.393, 4.876, 12.924], [1.853, 1.73, 13.466], [4.328, 3.969, 14.719], [0.144, 9.858, 13.226], [3.98, 4.497, 8.268], [5.157, 0.792, 7.621], [6.894, 6.346, 13.277], [8.613, 9.918, 11.429], [4.459, 1.808, 10.557], [7.414, 4.981, 6.727], [9.044, 8.671, 10.369], [9.048, 7.194, 10.908], [7.681, 6.705, 18.566], [1.366, 7.533, 13.198], [7.664, 1.381, 18.69], [7.82, 5.244, 17.107], [6.159, 10.303, 15.567], [2.396, 0.171, 18.868], [5.781, 5.497, 18.598], [9.209, 0.129, 18.528], [2.582, 5.456, 18.388], [9.41, 2.67, 19.134], [2.405, 9.643, 22.757], [5.895, 7.989, 19.085], [2.403, 2.959, 21.232], [2.233, 3.872, 17.147], [5.902, 8.208, 21.238], [9.574, 9.104, 17.015], [4.153, 6.804, 20.752], [5.947, 2.7, 19.121], [9.404, 9.639, 22.762], [7.652, 9.326, 20.945], [2.402, 1.583, 22.704], [9.444, 7.91, 18.946], [4.573, 9.26, 13.177], [4.155, 0.293, 22.329], [2.384, 9.277, 17.292], [9.399, 3.997, 17.552], [2.403, 6.833, 22.707], [0.653, 9.326, 20.942], [0.656, 6.805, 20.751], [8.745, 10.409, 15.73], [0.653, 4.076, 20.939], [5.903, 2.96, 21.232], [7.654, 0.292, 22.33], [2.401, 4.391, 22.758], [7.652, 6.806, 20.751], [9.448, 5.397, 19.0], [4.152, 1.555, 20.748], [7.654, 5.543, 22.331], [0.656, 1.554, 20.746], [9.403, 2.958, 21.232], [7.577, 8.203, 17.11], [5.904, 4.387, 22.761], [5.988, 0.224, 18.557], [4.153, 5.543, 22.333], [7.654, 1.554, 20.747], [5.733, 9.271, 17.218], [0.654, 5.542, 22.33], [9.404, 6.83, 22.705], [0.622, 1.244, 18.598], [4.154, 4.077, 20.944], [2.438, 7.957, 19.104], [9.403, 8.208, 21.236], [0.694, 10.372, 17.077], [4.156, 9.329, 20.94], [9.403, 1.578, 22.7], [2.074, 9.297, 15.058], [2.404, 8.209, 21.235], [4.083, 1.421, 18.585], [0.654, 0.293, 22.328], [4.157, 7.945, 17.052], [4.165, 6.733, 18.68], [2.31, 2.677, 19.046], [5.903, 9.637, 22.766], [3.968, 0.066, 16.941], [9.404, 4.389, 22.759], [0.56, 2.662, 17.12], [6.088, 3.958, 17.338], [7.733, 2.677, 17.133], [0.681, 6.529, 18.641], [5.904, 1.577, 22.699], [7.654, 4.077, 20.942], [5.9, 6.828, 22.707], [4.141, 3.021, 17.355], [5.89, 7.869, 13.777], [3.611, 0.618, 14.11], [0.481, 5.187, 16.95], [4.81, 4.597, 13.242], [4.529, 2.392, 14.745], [7.415, 6.635, 11.428], [6.168, 10.042, 11.995], [0.403, 7.104, 11.593], [8.39, 7.506, 13.983], [5.382, 4.743, 15.709], [7.382, 9.053, 13.716], [3.175, 8.006, 13.07], [0.681, 6.544, 15.619]]}, "structure_after_r2SCAN": {"cell_angstrom": [10.5, 10.5, 28.0], "elements": "Si Si O O O Si O Si Si O O Si O O Si O O O O O O Si O O Si Si Si Si O O O Si O O O O Si O Si O O O O O Si O O O Si O O Si O Si O O Si O O O Si O Si O O O O O Si O Si O Hf O Hf O O O O O O O O O Hf Hf Hf Hf O O O O O O O Hf Hf Hf O O O O O Hf Hf O O O O Hf O Hf O O O Hf O Hf Hf O Hf O O Hf O O O O Hf Hf Hf O Hf O O O O O Hf O Hf O O O O Li Eu O O O Li Eu Li Li O O Li Li", "tags": "11010011101110000100101101000010011000100000001101111100010111110011101111111111112121212122211211222122222122221212212212121221212111212111122211111111111111", "positions_angstrom": [[0.761, 8.789, 14.181], [5.67, 7.498, 9.565], [6.332, 1.3, 5.234], [2.774, 4.67, 15.181], [5.314, 8.679, 8.441], [4.929, 1.329, 6.088], [4.73, 1.489, 12.055], [7.102, 3.515, 10.278], [0.629, 2.398, 12.583], [9.841, 3.925, 6.961], [5.722, 2.698, 9.892], [7.494, 10.496, 14.644], [1.004, 3.668, 11.6], [1.359, 10.039, 5.481], [8.41, 9.022, 7.428], [3.289, 8.158, 5.661], [5.456, 6.79, 6.457], [6.697, 4.827, 11.189], [3.045, 9.826, 7.674], [9.927, 9.384, 6.999], [4.395, 6.559, 10.028], [8.284, 3.799, 7.423], [3.009, 2.587, 10.171], [9.699, 2.751, 13.328], [10.483, 0.13, 6.126], [10.314, 10.303, 11.604], [7.74, 1.018, 6.008], [6.879, 6.454, 7.152], [4.402, 2.863, 6.168], [0.426, 1.409, 6.996], [0.207, 1.324, 11.398], [3.821, 6.833, 6.44], [3.861, 0.31, 5.397], [7.279, 3.819, 13.538], [0.799, 8.083, 17.026], [8.003, 7.577, 6.823], [0.567, 2.962, 7.387], [3.082, 6.84, 7.918], [1.648, 3.522, 10.121], [7.867, 2.301, 6.995], [8.279, 9.181, 9.02], [9.19, 0.723, 5.255], [6.716, 6.516, 8.771], [3.444, 5.372, 5.814], [4.472, 10.071, 8.447], [1.948, 3.514, 6.813], [7.511, 1.182, 13.476], [4.427, 0.268, 9.924], [2.856, 9.693, 6.043], [9.926, 8.391, 15.04], [7.931, 2.548, 11.306], [3.358, 5.755, 9.084], [6.325, 8.141, 10.855], [8.132, 2.589, 12.936], [8.104, 3.951, 9.014], [0.556, 2.949, 9.005], [3.469, 4.04, 6.763], [2.069, 5.106, 9.819], [7.447, 10.14, 6.79], [0.234, 9.311, 10.364], [6.397, 5.017, 12.844], [1.805, 1.893, 13.501], [4.282, 4.267, 14.623], [0.35, 9.873, 13.044], [3.98, 4.497, 8.268], [5.157, 0.792, 7.621], [7.0, 6.449, 13.198], [8.693, 9.92, 11.419], [4.43, 1.863, 10.528], [7.414, 4.981, 6.727], [9.16, 8.718, 10.318], [9.231, 7.238, 10.86], [7.632, 6.975, 18.408], [1.292, 7.408, 13.499], [7.628, 1.666, 18.517], [7.769, 5.526, 16.97], [6.08, 10.558, 15.45], [2.361, 0.469, 18.721], [5.74, 5.781, 18.446], [9.182, 0.429, 18.412], [2.546, 5.739, 18.226], [9.358, 2.96, 18.971], [2.366, 9.918, 22.576], [5.831, 8.274, 18.928], [2.364, 3.234, 21.05], [2.182, 4.133, 17.031], [5.863, 8.483, 21.056], [9.536, 9.365, 16.933], [4.114, 7.08, 20.57], [5.923, 2.989, 18.952], [9.365, 9.914, 22.581], [7.613, 9.602, 20.763], [2.363, 1.858, 22.523], [9.396, 8.184, 18.796], [4.58, 9.333, 13.207], [4.116, 0.569, 22.148], [2.334, 9.524, 17.198], [9.354, 4.282, 17.406], [2.364, 7.108, 22.526], [0.614, 9.601, 20.76], [0.617, 7.081, 20.569], [8.661, 10.69, 15.706], [0.614, 4.352, 20.758], [5.864, 3.235, 21.051], [7.615, 0.567, 22.149], [2.362, 4.666, 22.577], [7.612, 7.082, 20.57], [9.408, 5.684, 18.826], [4.113, 1.83, 20.567], [7.614, 5.818, 22.149], [0.616, 1.83, 20.565], [9.364, 3.234, 21.05], [7.517, 8.478, 16.994], [5.865, 4.663, 22.58], [5.949, 0.521, 18.379], [4.114, 5.818, 22.151], [7.615, 1.83, 20.566], [5.678, 9.527, 17.094], [0.615, 5.817, 22.148], [9.365, 7.105, 22.523], [0.574, 1.516, 18.44], [4.114, 4.352, 20.762], [2.416, 8.234, 18.951], [9.364, 8.484, 21.054], [0.654, 10.621, 16.956], [4.117, 9.604, 20.759], [9.364, 1.854, 22.519], [2.077, 9.403, 14.995], [2.365, 8.484, 21.053], [4.047, 1.691, 18.419], [0.615, 0.569, 22.146], [4.113, 8.212, 16.908], [4.128, 6.994, 18.521], [2.267, 2.964, 18.885], [5.864, 9.912, 22.585], [3.908, 0.328, 16.794], [9.365, 4.664, 22.578], [0.516, 2.928, 16.984], [6.048, 4.243, 17.192], [7.692, 2.974, 16.981], [0.648, 6.786, 18.468], [5.865, 1.852, 22.518], [7.615, 4.352, 20.76], [5.861, 7.103, 22.526], [4.098, 3.297, 17.225], [5.896, 7.914, 13.672], [3.665, 0.807, 14.123], [0.455, 5.436, 16.804], [4.792, 4.861, 13.145], [4.532, 2.702, 14.662], [7.558, 6.684, 11.343], [6.161, 10.101, 11.934], [0.443, 6.873, 11.778], [8.344, 7.632, 14.048], [5.294, 5.097, 15.619], [7.363, 9.169, 13.737], [3.139, 8.208, 13.65], [0.861, 6.536, 15.233]]}, "run_times": ["melt and quench of 2 cells with the learned potential PET-MAD, 64 runs (158 atoms): 2,385 to 8,023 s each on 4 vCPUs (AMD EPYC, Intel Xeon).", "r²SCAN relaxation in VASP, 128 runs (158 atoms): 841 to 3,343 s each on 16 vCPUs (AMD EPYC, Intel Xeon).", "HSE06 single point in VASP, 4 runs (158 atoms): 1,158 to 1,667 s each on 16 vCPUs (AMD EPYC, Intel Xeon)."]}